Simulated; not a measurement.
{"formula": "AgZnIn", "space_group": "P3m1", "property": "optical response and colour of a metal", "method": {"name": "r²SCAN", "program": "dft", "known_error": "In our tests on 21 metals, its reflectance near 633 nm missed the measured one by 4 percentage points in the median, but by 19 to 28 in copper, TiN and AuAl₂, and in an earlier test by 38 in VN."}, "notes": ["The spectrum is that of independent particles, without local fields or spin–orbit coupling. The free electrons' damping isn't calculated, but taken as 0.1 eV. The transitions between bands are smeared by 0.1 eV, and their lifetimes, which would smooth peaks and dips, are left out.", "A reflectance is a flat surface's at normal incidence, and the colour is that of its mirror reflection in daylight. They and ε are means over polarisations. The film is free-standing and has that mean ε, and the sunlight is AM1.5G. The sphere is far smaller than the wavelength, and a value for a range is a mean over photon energy.", "r²SCAN puts the filled d bands of Ag too high, so any transitions from them begin too low, in a true metal by some tenths of an eV.", "The lowest plasmon is taken as the first energy at which ε₁ rises through zero with an ε₂ under 2, or under 5 if that zero is sharp. The strongest peak of energy loss can lie far higher. Over 8 eV ε₁ often grazes zero, so the plasmon can be many eV wide, and another zero could have counted. Its energy hasn't been tested against measurement."], "structure": {"cell": {"a": 3.131, "c": 6.725}, "sites": [["Ag", "1a", 0, 0, 0], ["Zn", "1b", "1/3", "2/3", 0.2996], ["In", "1c", "2/3", "1/3", 0.6448]], "relaxed_in": "r²SCAN", "starting_structure": "a guess, made by putting other elements into a known structure and scaling its cell"}, "values": {"unscreened_plasma_energy_of_free_electrons_eV": 9.17, "least_unscreened_plasma_energy_over_polarisations_eV": 7.95, "polarisation_of_plasmon_and_onset": "across c", "lowest_plasmon_eV": 10.47, "interband_onset_eV": null, "reflectance_percent": {"450 nm": 85, "550 nm": 82, "633 nm": 82, "650 nm": 82}, "permittivity_at_633_nm": {"ε1": -21, "ε2": 16}, "interband_ε2": {"0.5 eV": 102, "0.75 eV": 68, "1 eV": 36, "1.25 eV": 17, "1.5 eV": 9.8, "2 eV": 16, "3 eV": 6.0, "5 eV": 2.1}, "plasmonic_quality_−ε1/ε2_at_633_nm": 1.3, "colour_CIELAB": {"L*": 93, "a*": 1, "b*": -1, "C*": 2}, "sunlight_absorbed_by_an_opaque_piece_percent": 14, "daylight_through_a_10_nm_film_percent": 19, "width_of_hyperbolic_range_eV": 0.0, "absorption_of_a_small_sphere_in_water_um2_per_um3": {"400 to 700 nm": 6.4, "700 to 1350 nm": 2.0}, "mean_interband_ε2_from_800_to_2500_nm": 42}, "ground_state": {"method": "r²SCAN", "program": "dft", "energy_above_hull_meV_per_atom": 127, "magnetic_order": "none"}, "notes_on_the_results": {"notes": ["The free electrons' plasma energy is 9.17 eV (9.7 across c and 8.0 along c). The plasmon is given for light polarised across c, where the crystal conducts best. With the transitions between bands, the lowest plasmon lies at 10.47 eV, where that polarisation's ε₁ rises through zero and ε₂, with the free electrons' part, is 0.93.", "Up to 8 eV, the mean ε₂ of the transitions between bands has a local peak of 16 at 2.1 eV. For light polarised across c, the ε₂ of the transitions between bands is already over 1 at 0.3 eV, the lowest energy that is looked at, so no onset is given. A clear window, in which it stays under 1 just above the plasmon, is looked for only where the plasmon lies under 5 eV.", "At 633 nm, by axis, ε is −32 + 7.3i across c and 0.45 + 35i along c. Depending on the polarisation, it reflects 93% across c and 62% along c, a contrast of 31 points.", "Between 0.5 and 5 eV, a small sphere of it in water absorbs with its most prominent peak at 1.57 eV, where its cross-section for each volume is 4.6 μm² per μm³ and ε is −5.8 + 13i for the polarisation that absorbs most. By 5 eV that cross-section has risen further, to 228. The sphere's plasmon needs ε₁ near −3.5 and a small ε₂.", "From 1.66 eV to 1.96 eV, ε₁ is negative for one polarisation and positive for another. But to count as hyperbolic it has to be larger in size than ε₂ in both, and no such range is 0.05 eV wide. Within that stretch it comes nearest at 1.84 eV, where ε is −37 + 7.9i across c and 2.4 + 28i along c."]}, "run_times": {"this_property": ["r²SCAN single point with independent-particle optics (3 atoms, 1,125 k-points, 41 bands, k·p interpolation between the k-points): 44 s on 4 vCPUs (Intel Xeon)."]}}